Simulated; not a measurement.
{"formula": "MnCuAu14", "space_group": "Amm2", "property": "relaxed structure and formation energy", "method": {"name": "r²SCAN", "program": "dft", "known_error": "On magnetic metals in our tests, it missed measured formation enthalpies by 0.08 eV per atom and volumes by 2% on average. Its competing phases and elements may have used any of our builds. Put on one zero, their energies agreed within 0.13 meV per atom in nine of ten, but about one magnetic run in fifty ended in another state."}, "notes": ["A learned potential took the relaxation's first steps, and DFT finished it. No distortion of lower symmetry was looked for, except any that an order of spins or orbitals brings, so the crystal may be unstable against one.", "The values with spin–orbit coupling rest on a further run, with no atom moved and the spins started along c. All the others leave it out.", "The hull is built from a list of measured and predicted phases of these elements, in the same method. Most of those were relaxed by a learned potential and then loosely by DFT, which in a few left the potential's cell as it was.", "In our tests the cohesive energies of 22 transition metals missed by 0.4 eV per atom on average, and a compound carries its elements' errors in proportion.", "The states at the Fermi level are averaged over about 0.1 eV.", "A label such as Au1 counts that element's sites, in the structure's order.", "The formation energy is relative to antiferromagnetic δ-Mn (lower in r²SCAN than its usual form), fcc Cu and fcc Au.", "Our list of phases has no other structure of this formula, so none was compared.", "r²SCAN can give a metal moments that are too large, or that the real one lacks, and can choose the wrong order."], "values": {"formation_energy_eV_per_atom": -0.038, "energy_above_hull_meV_per_atom": 33, "cohesive_energy_eV_per_atom": 3.48, "band_gap_eV": 0.0, "states_at_fermi_level_per_eV_per_atom": 0.3, "unenhanced_sommerfeld_coefficient_mJ_per_K2_per_mol_of_atoms": 0.7, "density_g_per_cm3": 17.43, "volume_Å3_per_atom": 17.12, "magnetic_order": "antiferromagnetic", "kind_of_order_is_decided_in_this_method": true, "net_moment_μB_per_formula_unit": 0.0, "formation_energy_with_spin_orbit_eV_per_atom": -0.042, "band_gap_with_spin_orbit_eV": 0.0, "states_at_fermi_level_with_spin_orbit_per_eV_per_atom": 0.31, "dimensions_of_bonding": 3, "is_polar": true, "nearest_neighbours_Å": {"Cu–Au": 2.78, "Mn–Au": 2.79, "Au–Au": 2.84}, "neighbours": {"Mn": "10 Au at 2.79 to 2.91 Å and 2 Cu at 2.91 Å [anticuboctahedron]", "Cu": "10 Au at 2.78 to 2.90 Å and 2 Mn at 2.91 Å [anticuboctahedron]", "Au1, Au2 and Au6": "12 Au at 2.87 to 2.99 Å [anticuboctahedron]", "Au3": "11 Au at 2.85 to 2.96 Å and 1 Cu at 2.86 Å [cuboctahedron]", "Au4": "11 Au at 2.85 to 2.94 Å and 1 Mn at 2.87 Å [cuboctahedron]", "Au5": "8 Au at 2.84 to 2.92 Å, 2 Mn at 2.86 and 2.91 Å and 2 Cu at 2.87 and 2.90 Å [anticuboctahedron]", "Au7": "1 Cu at 2.78 Å, 1 Mn at 2.79 Å and 10 Au at 2.84 to 2.99 Å [cuboctahedron]"}, "lowest_mixture_of_other_formulas": [{"formula": "Au", "share_of_atoms": 0.5}, {"formula": "MnAu4", "space_group": "I4/m", "share_of_atoms": 0.312, "formation_energy_eV_per_atom": -0.199, "structure_is_from": "the Materials Project"}, {"formula": "CuAu2", "space_group": "I4/mmm", "share_of_atoms": 0.188, "formation_energy_eV_per_atom": -0.046, "structure_is_from": "Alexandria"}], "energy_above_that_mixture_meV_per_atom": 33}, "structure": {"cell": {"a": 9.454, "b": 5.82, "c": 9.958}, "sites": [["Mn", "2a", 0, 0, 0], ["Cu", "2a", 0, 0, 0.5008], ["Au", "2b", 0.5, 0, 0.161], ["Au", "2b", 0.5, 0, 0.661], ["Au", "4c", 0.2449, 0, 0.3324], ["Au", "4c", 0.2473, 0, 0.8327], ["Au", "4d", 0, 0.2491, 0.7525], ["Au", "4e", 0.5, 0.2495, 0.4126], ["Au", "8f", 0.2377, 0.2488, 0.5786]], "relaxed_in": "r²SCAN", "before_relaxation": {"source": "a calculated one from the Alexandria database", "space_group": "Amm2", "cell": {"a": 9.403, "b": 6.006, "c": 10.051}, "sites": [["Mn", "2a", 0, 0, 0], ["Cu", "2a", 0, 0, 0.4984], ["Au", "2b", 0.5, 0, 0.1547], ["Au", "2b", 0.5, 0, 0.6551], ["Au", "4c", 0.2457, 0, 0.3283], ["Au", "4c", 0.2471, 0, 0.8296], ["Au", "4d", 0, 0.2487, 0.7523], ["Au", "4e", 0.5, 0.2495, 0.4066], ["Au", "8f", 0.2377, 0.2484, 0.5746]]}}, "run_times": {"relaxation_and_ground_state": ["The learned potential PET-OMat, first guess at the structure, which DFT may not use (16 atoms): 12 s on 4 vCPUs (AMD EPYC).", "r²SCAN single point (16 atoms, 32 k-points, spin-polarised): 53 s on 4 vCPUs (Intel Xeon).", "r²SCAN single point, 9 runs (spin-polarised): from 34 s (16 atoms, 180 k-points, light settings) to 3.5 min (32 atoms, 280 k-points) on 16 vCPUs, summing to 15 min.", "r²SCAN relaxation, 3 runs (spin-polarised, 6 steps): from 48 s (16 atoms, 144 k-points) to 7.0 min (32 atoms, 280 k-points) on 16 vCPUs (Intel Xeon), summing to 13 min.", "r²SCAN single point with band energies (32 atoms, 280 k-points, bands at 111 k-points, spin-polarised): 6.9 min on 16 vCPUs (AMD EPYC).", "r²SCAN single point with density of states (32 atoms, 45 k-points, 360-point k-mesh for the density of states, spin-polarised): 2.7 min on 16 vCPUs (Intel Xeon).", "r²SCAN+SOC single point with density of states (32 atoms, 45 k-points, 360-point k-mesh for the density of states): 7.6 min on 16 vCPUs (Intel Xeon).", "Together these used 12 vCPU-hours."]}}